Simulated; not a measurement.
{"formula": "Ca2MnNi3Ge4", "space_group": "P-4m2", "property": "relaxed structure and formation energy", "method": {"name": "r²SCAN", "program": "dft", "known_error": "On magnetic metals in our tests, it missed measured formation enthalpies by 0.08 eV per atom and volumes by 2% on average. Its competing phases and elements may have used any of our builds. Put on one zero, their energies agreed within 0.13 meV per atom in nine of ten, but about one magnetic run in fifty ended in another state."}, "notes": ["A learned potential took the relaxation's first steps, and DFT finished it. No distortion of lower symmetry was looked for, except any that an order of spins or orbitals brings, so the crystal may be unstable against one.", "The hull is built from a list of measured and predicted phases of these elements, in the same method. Most of those were relaxed by a learned potential and then loosely by DFT, which in a few left the potential's cell as it was.", "In our tests the cohesive energies of 22 transition metals missed by 0.4 eV per atom on average, and a compound carries its elements' errors in proportion.", "The states at the Fermi level are averaged over about 0.1 eV.", "A label such as Ni1 counts that element's sites, in the structure's order.", "Our list of phases has no other structure of this formula, so none was compared.", "A non-collinear magnetic order, of which none was calculated, may be lower.", "r²SCAN can give a metal moments that are too large, or that the real one lacks, and can choose the wrong order."], "structure": {"cell": {"a": 4.062, "c": 10.094}, "sites": [["Ca", "2g", 0, 0.5, 0.2562], ["Mn", "1a", 0, 0, 0], ["Ni", "1b", 0.5, 0.5, 0], ["Ni", "2g", 0, 0.5, 0.6222], ["Ge", "1c", 0.5, 0.5, 0.5], ["Ge", "1d", 0, 0, 0.5], ["Ge", "2g", 0, 0.5, 0.8585]], "relaxed_in": "r²SCAN", "before_relaxation": {"source": "a calculated one from the Alexandria database", "space_group": "P-4m2", "cell": {"a": 4.072, "c": 10.186}, "sites": [["Ca", "2g", 0, 0.5, 0.2541], ["Mn", "1a", 0, 0, 0], ["Ni", "1b", 0.5, 0.5, 0], ["Ni", "2g", 0, 0.5, 0.6268], ["Ge", "1c", 0.5, 0.5, 0.5], ["Ge", "1d", 0, 0, 0.5], ["Ge", "2g", 0, 0.5, 0.8645]]}}, "values": {"formation_energy_eV_per_atom": -0.505, "energy_above_hull_meV_per_atom": 42, "cohesive_energy_eV_per_atom": 4.19, "band_gap_eV": 0.0, "states_at_fermi_level_per_eV_per_atom": 0.48, "unenhanced_sommerfeld_coefficient_mJ_per_K2_per_mol_of_atoms": 1.13, "density_g_per_cm3": 6.0, "volume_Å3_per_atom": 16.66, "magnetic_order": "antiferromagnetic", "kind_of_order_is_decided_in_this_method": true, "net_moment_μB_per_formula_unit": 0.0, "dimensions_of_bonding": 3, "is_polar": false, "nearest_neighbours_Å": {"Ni–Ge": 2.38, "Mn–Ge": 2.48, "Ca–Ge": 3.1}, "neighbours": {"Ca": "8 Ge (4 at 3.10 and 4 at 3.19 Å), 6 Ni (4 at 3.12 and 2 at 3.29 Å) and 2 Mn at 3.29 Å", "Mn": "4 Ge at 2.48 Å, 4 Ni at 2.87 Å and 4 Ca at 3.29 Å", "Ni1": "4 Ge at 2.48 Å, 4 Mn at 2.87 Å and 4 Ca at 3.29 Å", "Ni2": "5 Ge (4 at 2.38 and 1 at 2.39 Å) and 4 Ca at 3.12 Å", "Ge1 and Ge2": "4 Ni at 2.38 Å, 4 Ge at 2.87 Å and 4 Ca at 3.19 Å [distorted cuboctahedron]", "Ge3": "3 Ni (1 at 2.39 and 2 at 2.48 Å), 2 Mn at 2.48 Å and 4 Ca at 3.10 Å"}, "shortest_distances_of_other_pairs_Å": {"Ni–Ni": 3.79}, "lowest_mixture_of_other_formulas": [{"formula": "CaNi2Ge2", "space_group": "I4/mmm", "share_of_atoms": 0.75, "formation_energy_eV_per_atom": -0.557, "structure_is_from": "the Materials Project"}, {"formula": "CaMn2Ge2", "space_group": "I4/mmm", "share_of_atoms": 0.25, "formation_energy_eV_per_atom": -0.516, "structure_is_from": "the Materials Project"}], "energy_above_that_mixture_meV_per_atom": 42}, "notes_on_the_results": {"notes": ["The formation energy is relative to fcc Ca, antiferromagnetic δ-Mn (lower in r²SCAN than its usual form), ferromagnetic fcc Ni and diamond Ge."]}, "run_times": {"relaxation_and_ground_state": ["The learned potential PET-OMat, first guess at the structure, which DFT may not use (10 atoms): 8 s on 4 vCPUs (AMD EPYC).", "r²SCAN single point, 7 runs (spin-polarised): from 19 s (10 atoms, 196 k-points, light settings) to 52 s (20 atoms, 98 k-points, light settings) on 4 vCPUs (AMD EPYC), summing to 3.5 min.", "r²SCAN single point, 7 runs (spin-polarised): from 16 s (20 atoms, 128 k-points, light settings) to 68 s (20 atoms, 288 k-points) on 16 vCPUs (AMD EPYC), summing to 3.7 min.", "r²SCAN relaxation, 3 runs (spin-polarised): from 29 s (10 atoms, 256 k-points, 5 steps) to 56 s (20 atoms, 135 k-points, 4 steps) on 16 vCPUs (AMD EPYC), summing to 2.0 min.", "r²SCAN relaxation (20 atoms, 128 k-points, spin-polarised, 4 steps): 6.1 min on 16 vCPUs (AMD EPYC).", "r²SCAN single point, 2 runs (20 atoms, 288 k-points, spin-polarised): 3.2 to 3.5 min each on 16 vCPUs (AMD EPYC).", "r²SCAN single point with band energies (20 atoms, 288 k-points, bands at 138 k-points, spin-polarised): 1.7 min on 16 vCPUs (AMD EPYC).", "Together these used 5.7 vCPU-hours."]}}